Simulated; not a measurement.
{"formula": "Fe5Ni3", "space_group": "Cmmm", "property": "relaxed structure and formation energy", "method": {"name": "r²SCAN", "program": "dft", "known_error": "On magnetic metals in our tests, it missed measured formation enthalpies by 0.08 eV per atom and volumes by 2% on average. Its competing phases and elements may have used any of our builds. Put on one zero, their energies agreed within 0.13 meV per atom in nine of ten, but about one magnetic run in fifty ended in another state."}, "notes": ["A learned potential took the relaxation's first steps, and DFT finished it. No distortion of lower symmetry was looked for, except any that an order of spins or orbitals brings, so the crystal may be unstable against one.", "The hull is built from a list of measured and predicted phases of these elements, in the same method. Most of those were relaxed by a learned potential and then loosely by DFT, which in a few left the potential's cell as it was.", "In our tests the cohesive energies of 22 transition metals missed by 0.4 eV per atom on average, and a compound carries its elements' errors in proportion.", "The states at the Fermi level are averaged over about 0.1 eV.", "A label such as Fe1 counts that element's sites, in the structure's order.", "The formation energy is relative to ferromagnetic bcc Fe and ferromagnetic fcc Ni.", "r²SCAN puts the magnetic metals Cr, Fe and Co too low in energy beside many of their compounds, so one that has been made can seem unstable, most of all where that element is among its competing phases. In our tests, the formation energies of CoSb, Co₂P, Zr₂Co, HfCo₂, FeGe, FeSi and Cr₃Si lay about 0.1 to 0.2 eV per atom above measured ones, but those of Pt's alloys with Cr or Fe (CrPt₃, FePt, FePt₃ and Fe₃Pt) lay about as far below.", "r²SCAN can give a metal moments that are too large, or that the real one lacks, and can choose the wrong order."], "caution": "Some of these results are doubtful; see the notes after them.", "values": {"formation_energy_eV_per_atom": -0.049, "energy_above_hull_meV_per_atom": 37, "cohesive_energy_eV_per_atom": 4.71, "band_gap_eV": 0.0, "states_at_fermi_level_per_eV_per_atom": 0.65, "unenhanced_sommerfeld_coefficient_mJ_per_K2_per_mol_of_atoms": 1.54, "density_g_per_cm3": 8.26, "volume_Å3_per_atom": 11.44, "magnetic_order": "ferromagnetic", "kind_of_order_is_decided_in_this_method": true, "net_moment_μB_per_formula_unit": 16.5, "dimensions_of_bonding": 3, "is_polar": false, "nearest_neighbours_Å": {"Fe–Ni": 2.37, "Fe–Fe": 2.45}, "neighbours": {"Fe1": "4 Ni at 2.37 Å and 8 Fe (4 at 2.45 and 4 at 2.89 Å)", "Fe2": "6 Fe (2 at 2.45 and 4 at 2.48 Å) and 6 Ni (2 at 2.45 and 4 at 2.75 Å)", "Fe3": "6 Ni (2 at 2.42, 2 at 2.51 and 2 at 2.62 Å) and 6 Fe (4 at 2.48 and 2 at 2.89 Å)", "Ni1": "8 Fe (4 at 2.45 and 4 at 2.62 Å) and 4 Ni at 2.58 Å [cuboctahedron]", "Ni2": "10 Fe at 2.37 to 2.75 Å and 3 Ni (2 at 2.58 and 1 at 2.68 Å)"}, "lowest_mixture_of_other_formulas": [{"formula": "FeNi", "space_group": "P4/mmm", "share_of_atoms": 0.679, "formation_energy_eV_per_atom": -0.105, "structure_is_from": "the Materials Project"}, {"formula": "Fe8Ni", "space_group": "I4/mmm", "share_of_atoms": 0.321, "formation_energy_eV_per_atom": -0.044, "structure_is_from": "Alexandria"}], "energy_above_that_mixture_meV_per_atom": 37}, "measured": ["Measured on Fe0.625Ni0.375 (alloy): saturation moment per atom 1.914 μB (2 K, mean moment, mainly fcc)."], "structure": {"cell": {"a": 6.062, "b": 7.722, "c": 3.911}, "sites": [["Fe", "2a", 0, 0, 0], ["Fe", "4e", 0.25, 0.25, 0], ["Fe", "4j", 0, 0.2749, 0.5], ["Ni", "2b", 0.5, 0, 0], ["Ni", "4h", 0.2214, 0, 0.5]], "relaxed_in": "r²SCAN", "before_relaxation": {"source": "a calculated one from the Alexandria database", "space_group": "Cmmm", "cell": {"a": 7.092, "b": 7.272, "c": 3.571}, "sites": [["Fe", "2a", 0, 0, 0], ["Fe", "4e", 0.25, 0.25, 0], ["Fe", "4j", 0, 0.2583, 0.5], ["Ni", "2b", 0.5, 0, 0], ["Ni", "4h", 0.2482, 0, 0.5]]}}, "notes_on_the_results": {"notes": ["The crystal's relaxation moved far from the starting structure.", "Another structure of this formula, one from Alexandria in space group Cmmm too, with much the same sites, lies 9 meV per atom above the crystal."]}, "run_times": {"relaxation_and_ground_state": ["The learned potential PET-OMat, first guess at the structure, which DFT may not use (8 atoms): 7 s on 4 vCPUs (Intel Xeon).", "r²SCAN single point, 2 runs (8 atoms, spin-polarised): 12 s (120 k-points) and 33 s (1,000 k-points) on 4 vCPUs.", "r²SCAN relaxation, 3 runs (8 atoms, spin-polarised): from 18 s (448 k-points, 2 steps) to 94 s (448 k-points, 13 steps) on 4 vCPUs (Intel Xeon 6975P-C), summing to 2.8 min.", "r²SCAN single point, 22 runs: from 8 s (8 atoms, 350 k-points, spin-polarised, light settings) to 1.9 min (16 atoms, 192 k-points, spin-polarised, light settings) on 4 vCPUs, summing to 15 min.", "r²SCAN single point, 4 runs (16 atoms, spin-polarised, light settings): from 9 s to 16 s (both of those: 192 k-points) on 16 vCPUs (AMD EPYC), summing to 54 s.", "r²SCAN relaxation, 3 runs (spin-polarised): from 59 s (8 atoms, 448 k-points, 10 steps) to 3.1 min (16 atoms, 224 k-points, 10 steps) on 4 vCPUs (Intel Xeon), summing to 5.8 min.", "r²SCAN relaxation, 2 runs (spin-polarised): 9 s (8 atoms, 448 k-points, 2 steps) and 49 s (16 atoms, 480 k-points, 11 steps) on 16 vCPUs (AMD EPYC).", "r²SCAN single point (8 atoms, 350 k-points, spin-polarised, light settings): 3.4 min on 4 vCPUs (Intel Xeon 6975P-C).", "r²SCAN single point (8 atoms, 350 k-points, spin-polarised, light settings): 60 s on 16 vCPUs (Intel Xeon Platinum 8488C).", "r²SCAN single point, with its SCF unconverged (8 atoms, 350 k-points, spin-polarised, light settings): 9.8 min on 4 vCPUs (AMD EPYC 7R43).", "r²SCAN single point with band energies (8 atoms, 1,000 k-points, bands at 382 k-points, spin-polarised): 4 s on one H100 GPU.", "Together these used 3.3 vCPU-hours and 4 s of an H100."]}}